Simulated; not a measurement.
{"property": "adsorption energy", "adsorbate": "CCTBA", "adsorbate_name": "dicobalt hexacarbonyl tert-butylacetylene", "adsorbate_formula": "C12H10Co2O6", "surface": "bare Pt(111)", "series": ["Adsorption of CCTBA on the close-packed faces of bare metals, changing the metal"], "definition": "The energy of the slab with one adsorbate, less those of the relaxed clean slab and the free adsorbate, so that a negative one means binding. It has no zero-point, thermal or spin–orbit term.", "method": "Plane-wave PAW DFT, with a dipole correction and Gaussian smearing of 0.2 eV, extrapolated to none. r²SCAN+rVV10 relaxed the slabs at a cutoff of 570 eV with a Γ-centred 3×3 mesh. rev-vdW-DF2 and vdW-DF2 each relaxed the lowest structure and its references again, with no search of its own (so a looser form may be lower in it) and with the slab scaled to its own lattice, at 510 eV (570 for vdW-DF2). The free adsorbate is in a box, at Γ with 0.01 eV of smearing, relaxed from a conformer that the learned potential OrbMol chose. The DFT code's cutoffs are the middle of a smooth edge, and its single points have its search for lower electronic states. The slab's runs have no spin, and that with the adsorbate was tested for a magnetic state.", "slab": "The slab was cut from the bulk crystal, with 4 atomic layers. The lowest 2 are held at the bulk's places. Its cell has 64 Pt, and one adsorbate on one side, which is 0.94 per nm².", "search": "The learned potential PET-MAD with D3 and another learned potential proposed poses from 240 starts and 64 further moves. DFT took a few steps in 17 trials, and went on to relax 6. The search was for the whole molecule, and didn't look for its reactions, whose products may lie much lower. A further search with PET-MAD, from 80 more starts, let the molecule's ligands slip on its metal, and DFT's trials include its best whole poses. Starts were put in contact, so a barrier may lie between the gas and a structure here.", "known_errors": "Against 16 measured energies of NH₃ and small organic molecules on Cu, Ag, Au and Pt, r²SCAN+rVV10 failed our check. It missed them by 0.22 eV on average (31% of their mean), always binding too strongly, and changes between like cases by 0.22 eV (42%). The other methods' errors in the energies were 11% in rev-vdW-DF2, 34% in vdW-DF2 and 55% in RPBE (4 cases). None of those adsorbates had Co. Against the RPA on its own structures, on Cu, Ru, Mo and TiN, r²SCAN+rVV10 bound molecules more strongly by 0.42 eV on average (44%, in 38 cases), and atoms and radicals by 0.45 eV (12%, in 17). rev-vdW-DF2 did so by 21% and 13%. In 70 random cases, two searches that were at least as thorough as this one differed by over 0.05 eV in five (by up to 1.2 eV, or about 50%), and in a sixth only one of them found a minimum with the molecule whole. So a lower structure is missed in a few per cent or more. In 25 cases, 1.3 to 2 times the area moved the energy by 0.02 eV on average (1%), and 0.19 at most. On ten metallic faces two more held layers moved CO's and O's energies by 0.06 eV on average (2%), and by 0.13 at most.", "notes": ["A ligand has slipped or loosened, so that 7 of the molecule's 10 Co–C bonds are still near a normal length.", "The energies here count from the unsheared slab, with the crystal's own stacking."], "doubts": ["Some of these results are doubtful; see the notes after them."], "adsorption_energy_eV": {"r²SCAN+rVV10": -5.72, "rev-vdW-DF2": -4.84, "vdW-DF2": null}, "why_null": {"vdW-DF2": "It didn't keep this form in that functional. It is split into C9H10CoO3 (bonded to the surface's Pt) and C3CoO3 (bonded to the surface's Pt). Within the adsorbate 3 Co–C and 1 Co–Co bonds opened."}, "agreement": "The 2 functionals agree on the sign. They span 0.88 eV, or 15% of r²SCAN+rVV10's value.", "lower_product_from_another_start": {"about": "So in r²SCAN+rVV10 the whole adsorbate is at best metastable. The barrier to this wasn't calculated and may be high, and other products may lie lower.", "binding": "It is split into C12H9Co2O6 (bonded to the surface's Pt) and H (bonded to the surface's Pt). Within the adsorbate 2 Co–C and 1 C–H bonds opened.", "energy_from_the_same_zero_eV": {"r²SCAN+rVV10": -6.11, "rev-vdW-DF2": -5.21, "vdW-DF2": -2.74}}, "in_r²SCAN+rVV10": {"geometry": {"about": "A bond here is a distance within 0.4 Å of the sum of two covalent radii, or 0.3 Å with H.", "binding": "6 of its C are each bonded to 1 Pt of the surface; 1 of its Co is bonded to 1 Pt of the surface. Within the adsorbate 2 Co–C bonds opened and 1 Co–H bond formed.", "bonds_to_the_surface": {"adsorbate C (which had bonds to 2 C and 2 Co) to surface Pt": {"ang": [1.97], "bond_index_ICOBI": [0.76]}, "adsorbate C (which had bonds to 1 Co and 1 O) to surface Pt": {"ang": [1.98, 1.99, 1.99, 2.0], "bond_index_ICOBI": [0.64, 0.63, 0.61, 0.6]}, "adsorbate C (which had bonds to 1 C, 1 H and 2 Co) to surface Pt": {"ang": [2.03], "bond_index_ICOBI": [0.57]}, "adsorbate Co (which had bonds to 5 C and 1 Co) to surface Pt": {"ang": [2.73], "bond_index_ICOBI": [0.12]}}, "height_of_its_lowest_C_over_the_outermost_Pt_ang": 1.92, "its_most_changed_bonds_free_and_adsorbed_ang": {"Co–C": [[1.965, 3.534], [1.966, 2.839], [1.94, 2.176], [1.749, 1.907]], "Co–Co": [[2.445, 2.719]], "C–H": [[1.078, 1.145], [1.09, 1.095], [1.091, 1.094], [1.091, 1.094]]}, "largest_move_in_the_slab_but_for_H_ang": {"Pt": 0.22}, "shortest_distance_to_its_periodic_images_ang": 2.71}, "parts_of_the_energy_eV": {"straining_the_slab": 0.67, "straining_the_adsorbate": 6.95, "between_its_periodic_images_without_the_slab": -0.11, "joining_the_two_in_those_shapes": -13.23}, "rVV10's_term_within_the_whole_eV": -1.65, "bader_charges_e": {"net_on_the_adsorbate's_atoms": -0.01, "at_its_closest_bonds_before_and_after": {"adsorbate C (which had bonds to 2 C and 2 Co)": [-0.28, -0.08], "adsorbate C (which had bonds to 1 Co and 1 O)": [1.02, 0.91], "adsorbate C (which had bonds to 1 C, 1 H and 2 Co)": [-0.32, -0.36], "adsorbate Co (which had bonds to 5 C and 1 Co)": [0.66, 0.67]}}, "dipole_of_the_free_adsorbate_debye": 2.81, "work_function_clean_and_covered_eV": [5.82, 5.36], "d_band_centre_of_the_clean_site_from_the_fermi_level_eV": {"Pt": -2.36}, "other_relaxed_structures": [{"binding": "5 of its C are each bonded to 1 Pt of the surface; 1 of its Co is bonded to 1 Pt of the surface. Within the adsorbate 1 Co–C bond opened.", "closest_bonds": ["adsorbate C (which had bonds to 1 Co and 1 O) to surface Pt, 1.94 Å", "adsorbate C (which had bonds to 1 Co and 1 O) to surface Pt, 1.96 Å"], "energy_from_the_same_zero_eV": -4.88}], "structure": {"about": "In Å, from the slab's nearest atom, with z along the outward normal.", "cell_ang": [[11.102, 0.0, 0.0], [-5.551, 9.615, 0.0], [0.0, 0.0, 31.0]], "adsorbate": ["C 1.03 -0.42 3.47", "C -0.46 -0.46 3.06", "C -0.85 -1.92 2.79", "C -1.33 0.05 4.21", "C -0.63 0.39 1.82", "C -1.33 1.60 1.76", "Co -0.02 3.16 2.06", "C 0.06 3.24 3.78", "O 0.19 3.33 4.91", "C 0.25 5.02 1.96", "O 0.46 5.93 2.68", "C 1.78 2.64 1.93", "O 2.71 2.50 2.61", "Co -2.74 3.21 2.15", "C -4.49 2.48 1.97", "O -5.34 2.15 2.70", "C -2.87 3.39 3.86", "O -3.02 3.53 4.99", "C -3.13 5.03 1.95", "O -3.42 5.94 2.65", "H 1.18 -1.11 4.30", "H 1.33 0.58 3.78", "H 1.67 -0.74 2.64", "H -0.18 -2.39 2.07", "H -0.76 -2.49 3.72", "H -1.88 -2.00 2.44", "H -1.10 1.08 4.48", "H -2.40 -0.02 3.96", "H -1.16 -0.57 5.09", "H -2.24 1.55 2.45"], "nearest_atoms_of_the_slab": ["Pt 0.00 0.00 0.00", "Pt -2.83 4.91 0.00", "Pt -4.26 2.41 0.00", "Pt -0.01 4.91 -0.01", "Pt 1.45 2.42 -0.04", "Pt -1.45 2.39 -0.11", "Pt -1.43 -2.39 -0.26", "Pt 1.36 -2.35 -0.24", "Pt -2.85 -0.03 -0.24", "Pt 2.78 0.01 -0.22", "Pt 4.15 2.44 -0.26", "Pt 2.78 4.86 -0.25", "Pt -0.06 -4.74 -0.23", "Pt 1.37 7.26 -0.23", "Pt -5.59 0.01 -0.22", "Pt -1.41 7.28 -0.22"]}}, "as_the_other_functionals_relaxed_it": {"rev-vdW-DF2": {"lattice_longer_by_percent": 0.7, "bond_from_its_C_to_Pt_ang": 1.98}}, "orbital_levels_from_the_vacuum_eV": {"about": "An empty level within 1.2 eV of the vacuum is left out.", "r²SCAN+rVV10": {"free_adsorbate": {"highest_filled": -6.08, "lowest_empty": -3.33}}}, "notes_on_the_results": {"doubts": ["In r²SCAN+rVV10, the DFT code gave the warning unconfirmed_nonmagnetic_state for the slab with the adsorbate.", "It counts as whole, but has 2 Co–C bonds stretched by over 18%, and so has gone part of the way to a reaction."]}, "runs_below": "They are those on the slab with its adsorbate, and any that ran out of memory. The references' had like inputs, and are left out with their warnings. The first steps were stopped after six on purpose, which the DFT code can call a failure.", "run_times": ["relaxations with a learned potential, and not DFT (94 atoms): 49 s on one shared H100.", "search for poses with the learned potential PET-MAD-S 1.6.0 and D3, 2 runs (94 atoms): 1,233 to 1,403 s each on 16 vCPUs (AMD EPYC).", "r²SCAN+rVV10 first steps from several poses in the DFT code, 5 runs (94 atoms): 912 to 2,514 s each on 8 vCPUs (AMD EPYC, Intel Xeon).", "r²SCAN+rVV10 relaxation, 7 runs (94 atoms): 363 to 2,965 s each on 8 vCPUs (AMD EPYC, Intel Xeon).", "r²SCAN+rVV10 single point, 3 runs (94 atoms): 369 to 3,946 s each on 16 vCPUs (AMD EPYC, Intel Xeon).", "rev-vdW-DF2 relaxation, 2 runs (94 atoms): 403 to 548 s each on 8 vCPUs (Intel Xeon).", "rev-vdW-DF2 single point, 2 runs (94 atoms): 90 to 104 s each on 16 vCPUs (AMD EPYC, Intel Xeon).", "run in the DFT code that needed more memory: 1,705 s on 8 vCPUs (Intel Xeon).", "vdW-DF2 relaxation (94 atoms): 911 s on 16 vCPUs (Intel Xeon).", "vdW-DF2 single point, 2 runs (94 atoms): 86 to 144 s each on 16 vCPUs (AMD EPYC, Intel Xeon).", "vdW-DF2 relaxation (94 atoms): 1,718 s on 8 vCPUs (Intel Xeon)."]}